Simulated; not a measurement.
{"material": "amorphous Ta₈₆Ti₈Ga₆ oxide", "family": "optical oxide films and glasses", "design": {"base": "Ta", "second": "Ti", "second_percent": 8, "third": "Ga", "third_percent": 6, "fourth": null, "fourth_percent": 0}, "nominal_atomic_percent": {"Ga": 1.76, "O": 70.59, "Ta": 25.29, "Ti": 2.35}, "method": "One cell of this glass, which learned potentials quenched from the melt and DFT then relaxed. One cell's values scatter about the glass's. Springs kept the hot anions from pairing. So fast a quench leaves more disorder than a real glass has, and the composition may really crystallise or unmix. VASP then calculated the cells in r²SCAN+rVV10 at one k-point, without spin. A cell counts as relaxed if no force is over 0.15 eV/Å. A learned potential proposes how the ions follow a strain or a field, and directions in which it slides are pinned. That can leave one cell's modulus a fifth too high. The moduli are Voigt's averages, an upper bound. Neighbours are counted within 1.32 times the cation's usual distance to its three nearest anions, and their means are over the cations. The mean bond length averages each kind of bond's median. The formation energy is from the elements' crystals and molecules, whose runs had their own cutoff and k-meshes, with no correction. The electrons' responses are plain r²SCAN's. The spectrum is of independent electrons on a finer mesh, with the empty bands raised by HSE06's shift. Tauc's line is fitted where α is 30,000 to 200,000 per cm, and no gap is given where it ends well below the cells' lowest transitions. The index is at 633 nm, from ε∞ in a finite field, with that spectrum's dispersion.", "check_against_measurements": {"summary": "Against measurements on dense films and bulk glasses of oxides and oxynitrides, this method's mean error, and its root-mean-square error in a change, were: density 1% low and 5% (45 cases); Young's modulus 18% low and 21% (29 cases); index 1% high and 3% (34 cases); dielectric constant κ 3% low and 37% (76 cases); Tauc gap 13% low and 23% (31 cases, and 1 with no value). Over amorphous materials of all sorts, they were 1% high and 2% for 50 bond lengths, and 1% high and 13% for 53 coordination numbers. No formation energy or thermal conductivity was compared.", "properties": {"density": {"bar": "met", "least_change_taken_as_resolved": "12%"}, "Young's modulus": {"bar": "missed, with an error in a change of 21% (23% among films), against a bar of 11% and 64% for predicting no change", "least_change_taken_as_resolved": "26%"}, "refractive index": {"bar": "missed, with an error in a change of 4.1% among films, against a bar of 3.5% and 19% for predicting no change", "least_change_taken_as_resolved": "7%"}, "dielectric constant κ": {"bar": "missed, with an error in a change of 37% (45% among films), against a bar of 15% and 90% for predicting no change", "least_change_taken_as_resolved": "57%"}, "Tauc gap": {"bar": "missed, with an error in a change of 23%, against a bar of 9% and 39% for predicting no change", "least_change_taken_as_resolved": "26%"}, "mean bond length": {"bar": "missed, with an error in a change of 2.7% among films, against a bar of 2% and 22% for predicting no change", "least_change_taken_as_resolved": "4%"}, "mean coordination number": {"bar": "missed, with an error in a change of 13% (15% among films), against a bar of 10% and 69% for predicting no change", "least_change_taken_as_resolved": "17%"}}}, "atoms_in_the_cell": {"Ga": 2, "O": 72, "Ta": 26, "Ti": 2}, "density_g_per_cm3": 6.864, "youngs_modulus_gpa": 82.604, "mean_coordination": 5.5, "mean_bond_length_angstrom": 1.935, "formation_energy_ev_per_atom": -2.975, "static_dielectric_constant": 18.422, "refractive_index": 2.064, "tauc_gap_ev": 4.489, "bulk_modulus_gpa": 52.707, "shear_modulus_gpa": 33.34, "electronic_dielectric_constant": 4.083, "hse06_gap_between_levels_at_gamma_ev": 4.693, "failures": [], "structure_from_the_learned_potential": {"cubic_cell_side_angstrom": 11.617, "positions_angstrom": {"Ga": [[5.717, 10.125, 0.466], [8.915, 2.672, 9.7]], "O": [[1.111, 0.486, 11.208], [4.824, 7.214, 3.784], [3.631, 11.129, 5.665], [2.873, 9.102, 3.594], [10.843, 1.658, 5.647], [8.497, 6.867, 10.197], [9.351, 4.489, 9.822], [10.557, 1.719, 9.754], [6.514, 1.212, 4.108], [8.036, 2.508, 5.654], [2.709, 5.801, 5.341], [9.367, 3.856, 3.527], [1.614, 2.934, 10.656], [8.315, 6.37, 2.957], [2.77, 8.154, 8.703], [0.35, 4.805, 2.364], [11.055, 7.386, 10.204], [4.195, 5.786, 7.443], [0.117, 2.271, 1.213], [1.242, 8.469, 1.221], [4.301, 4.286, 4.182], [9.772, 7.959, 5.927], [0.927, 2.137, 7.876], [2.816, 3.175, 6.457], [6.51, 3.806, 3.157], [5.838, 0.063, 11.128], [11.431, 10.063, 4.635], [3.936, 8.347, 6.326], [8.843, 5.76, 7.511], [5.618, 3.436, 6.529], [9.452, 4.779, 0.849], [4.994, 4.712, 1.197], [9.069, 10.593, 9.435], [8.643, 1.506, 8.15], [9.971, 11.008, 6.679], [6.444, 5.212, 10.602], [7.846, 2.041, 10.989], [4.792, 7.083, 10.078], [3.485, 6.757, 0.661], [0.949, 9.433, 10.404], [10.889, 6.354, 3.992], [5.402, 9.228, 8.134], [2.76, 3.581, 1.704], [4.809, 10.921, 3.329], [6.669, 9.077, 10.873], [0.303, 11.392, 8.728], [1.153, 7.558, 5.104], [6.864, 11.032, 1.737], [2.012, 11.449, 2.344], [7.196, 9.057, 3.403], [0.745, 4.033, 5.038], [7.051, 7.007, 5.301], [6.156, 10.357, 5.602], [2.325, 6.629, 2.999], [6.263, 7.2, 1.433], [7.29, 3.548, 8.557], [0.317, 5.039, 11.243], [11.134, 10.402, 0.987], [6.549, 6.616, 8.086], [10.558, 7.006, 1.029], [0.588, 9.132, 7.298], [9.416, 9.071, 11.467], [1.714, 1.027, 4.966], [8.188, 8.623, 8.099], [8.161, 1.719, 2.083], [3.806, 1.78, 3.456], [8.635, 11.328, 4.25], [5.853, 0.708, 7.419], [3.177, 10.793, 8.254], [5.428, 2.126, 1.348], [4.186, 9.355, 1.038], [11.01, 0.605, 3.031]], "Ta": [[10.27, 5.841, 11.031], [8.225, 7.306, 6.765], [10.394, 0.038, 4.694], [6.67, 10.979, 3.843], [6.727, 7.332, 3.401], [6.844, 1.168, 0.657], [2.931, 8.172, 1.793], [1.008, 5.657, 4.037], [3.233, 7.654, 4.79], [9.877, 5.389, 2.587], [11.302, 8.656, 0.064], [6.972, 2.262, 7.132], [7.809, 2.656, 3.643], [3.186, 0.105, 3.869], [4.522, 7.499, 8.299], [1.682, 9.729, 8.701], [5.272, 6.241, 0.197], [10.034, 0.088, 8.361], [0.99, 2.369, 6.005], [1.161, 3.692, 0.734], [4.537, 3.389, 2.521], [4.023, 4.445, 6.068], [4.865, 10.704, 7.019], [0.477, 0.308, 1.384], [8.262, 8.848, 10.044], [7.576, 5.401, 9.131]], "Ti": [[11.449, 8.638, 5.732], [0.757, 1.574, 9.711]]}}, "structure_relaxed_by_dft": {"cubic_cell_side_angstrom": 11.38, "positions_angstrom": {"Ga": [[5.699, 9.607, 0.406], [8.598, 2.392, 9.475]], "O": [[1.166, 0.527, 10.896], [4.549, 7.357, 3.45], [3.525, 10.946, 5.499], [2.651, 9.017, 3.508], [10.559, 1.355, 6.041], [8.068, 6.551, 10.071], [9.1, 4.267, 9.536], [10.329, 1.637, 9.407], [6.752, 1.143, 5.01], [8.156, 3.018, 5.758], [2.444, 5.657, 5.372], [9.252, 3.609, 3.163], [1.726, 3.007, 10.345], [7.934, 6.099, 2.652], [2.712, 7.937, 8.756], [0.354, 4.839, 2.214], [10.337, 7.492, 9.906], [3.905, 5.552, 7.483], [0.274, 2.439, 1.081], [1.12, 8.123, 1.192], [4.306, 4.566, 4.201], [9.481, 7.677, 5.667], [0.935, 2.483, 7.775], [2.811, 2.847, 6.09], [6.412, 3.555, 3.473], [5.424, 0.011, 11.124], [11.303, 9.721, 4.223], [3.766, 8.091, 6.238], [8.584, 5.5, 7.349], [5.491, 3.37, 6.468], [9.308, 4.492, 0.644], [5.387, 5.153, 1.779], [9.331, 10.203, 9.091], [8.376, 1.171, 7.839], [10.107, 10.281, 6.4], [6.051, 4.883, 10.401], [7.852, 1.68, 10.98], [4.909, 7.183, 9.941], [3.432, 6.496, 0.614], [0.759, 9.308, 10.21], [10.422, 6.046, 3.963], [5.389, 8.937, 7.885], [2.93, 3.836, 1.515], [4.923, 11.111, 3.232], [6.699, 9.142, 10.288], [0.522, 11.313, 8.33], [0.934, 7.413, 4.917], [6.83, 10.53, 1.634], [2.092, 0.035, 2.201], [7.162, 8.857, 3.434], [0.535, 3.845, 4.904], [6.717, 6.713, 5.063], [6.057, 10.091, 5.394], [2.262, 6.43, 2.993], [6.161, 7.615, 1.144], [7.083, 3.196, 8.494], [0.37, 5.185, 10.803], [10.952, 10.296, 1.052], [6.291, 6.306, 7.822], [10.171, 6.805, 0.981], [0.737, 8.838, 7.132], [9.049, 9.002, 0.117], [1.351, 0.826, 4.791], [8.042, 8.325, 7.845], [7.446, 1.178, 2.62], [3.684, 2.045, 3.554], [8.721, 11.05, 4.247], [5.65, 0.608, 7.393], [3.194, 10.533, 8.104], [5.366, 2.354, 1.315], [3.968, 9.18, 0.915], [10.769, 0.866, 2.905]], "Ta": [[9.941, 5.678, 10.657], [7.937, 7.006, 6.543], [10.525, 0.018, 4.545], [6.808, 10.802, 3.715], [6.468, 7.193, 3.213], [6.574, 1.002, 0.764], [2.852, 7.971, 1.76], [0.846, 5.545, 4.009], [2.971, 7.525, 4.677], [9.614, 5.313, 2.349], [10.933, 8.587, 0.142], [6.838, 2.045, 6.788], [7.835, 2.59, 3.911], [3.201, 0.274, 3.774], [4.392, 7.318, 8.142], [1.674, 9.543, 8.565], [5.261, 6.242, 0.186], [9.997, 0.047, 7.898], [0.94, 2.32, 5.921], [1.286, 3.893, 0.577], [4.566, 3.58, 2.551], [3.901, 4.323, 6.019], [4.805, 10.416, 6.83], [0.534, 0.488, 1.303], [8.341, 8.591, 9.777], [7.268, 5.091, 8.931]], "Ti": [[11.032, 8.603, 5.654], [0.782, 1.661, 9.458]]}}, "run_times": ["melt and quench on the learned potential PET-MAD-S 1.6 (with VASP's single points, to correct its pressure), 6 runs (98 to 102 atoms): 7,706 to 10,685 s each on 4 vCPUs (AMD EPYC).", "r²SCAN+rVV10 relaxation in VASP, 6 runs (98 to 102 atoms): 928 to 5,994 s each on 16 vCPUs (AMD EPYC).", "r²SCAN response to a field in VASP, 4 runs (99 to 102 atoms): 2,406 to 5,158 s each on 16 vCPUs (AMD EPYC).", "r²SCAN+rVV10 force constants in VASP, 4 runs (99 to 102 atoms): 1,341 to 2,041 s each on 16 vCPUs (AMD EPYC, Intel Xeon).", "r²SCAN+rVV10 elastic constants in VASP, 6 runs (98 to 102 atoms): 2,393 to 3,470 s each on 16 vCPUs (AMD EPYC).", "HSE06 levels in VASP, 4 runs (99 to 102 atoms): 225 to 790 s each on 16 vCPUs (AMD EPYC, Intel Xeon).", "r²SCAN optical spectrum in VASP, 4 runs (99 to 102 atoms): 744 to 1,848 s each on 16 vCPUs (AMD EPYC, Intel Xeon).", "r²SCAN response to a field in VASP (again, by damped steps, as the Born charges had missed their sum rule) (102 atoms): 4,313 s on 16 vCPUs (AMD EPYC)."]}